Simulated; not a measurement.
{"fragment": "H2O", "formula": "H2O", "covered_by": "O*, 13 in the cell, or 13.4 a nm²", "face": "CsCl-type RuSi(110)", "about": "Part of a network of reactions for the thermal atomic layer deposition of RuSi on itself. The slab was cut from the crystal at rev-vdW-DF2's lattice (a = 2.931 Å), and is 6.3 Å thick, with its lowest 50% of atoms held and Ru and Si outermost. In rev-vdW-DF2 it had the lowest surface energy of 8 endings of 5 low-index faces that aren't polar, each in its smallest cell, at chemical potentials midway between those of the film's equilibria with its two neighbouring solids. In rev-vdW-DF2's tests of this slab with Cl, CO and an adatom, a finer k-mesh than the energies' moved an energy of adsorption by up to 0.03 eV (1.5%), a wider cell (where the site was the same) by 0.02 eV (1.1%), and more held layers by 0.04 eV (2.2%), where the percentages are of those energies' mean size. The film is taken to be this form of the crystal, though it may grow in another, or be amorphous.", "method": "Plane-wave PAW DFT in our DFT code. rev-vdW-DF2 made the structures and vibrations, from starts that learned potentials proposed, and r²SCAN+rVV10, optB88-vdW and RPBE are single points on those structures. optB88-vdW is close kin to rev-vdW-DF2, so their agreement shows little. RPBE has no dispersion, so it binds large fragments too weakly, to the slab and to each other. A star marks what is adsorbed. Energies are electronic, with no zero-point energy unless they say so. PET-MAD ran with D3 dispersion. The slab is Ru32Si32, with its lowest 32 atoms held, in a cell of 0.97 nm² by 22.5 Å, with a dipole correction. Its k-mesh is 2×2 shifted for structures and 3×3 for energies, which are extrapolated from a Gaussian smearing of 0.2 eV. Each energy had a search for lower electronic states. rev-vdW-DF2's also tested for a magnet, and the other methods have spin only where it found one. In a bond or a structure the slab's atoms are marked (s) and the layer's (l), and z is from the slab's highest atom under the layer alone. Atoms count as bonded within 1.22 times the sum of their covalent radii plus 0.1 Å, and hollows of different stacking aren't told apart. Wavenumbers are with the slab held still, so by the reduced mass the stretch of a bond to one of its atoms is too low, by up to about half where that atom is much the lighter. The layer is held still too, so the stretch of a heavy atom's bond to one of its light atoms can be several times too low. The layer's copies are spectators, and whatever the equation names is added to them. Every structure has that same count, which stay whole on the slab but are arranged anew, and its energy is taken against the layer alone, as its own search arranged it, which needn't be the lowest way. What is added can squeeze the spectators into the rest of a small cell, which can cost more than on a wide face at this coverage. Only a metal atom that is added, bare or in a complex, may bond to spectators, and not if one of its ligands is their like. Any other bond to one counts as another species, and so as another step. Whether such a layer would form, or last at a process's temperature, isn't tested here.", "the_layer_alone_in_rev-vdW-DF2": {"copies_by_their_bonds": {"O to 2 Ru and 1 Si": 5, "O to 2 Si": 5, "O to 1 Ru and 2 Si": 2, "O to 1 Ru and 1 Si": 1}, "copies_under_a_slab_atom": 1, "it_rebuilds_the_face": "It moves atoms of the slab by up to about 1.5 Å."}, "known_errors": ["Against 9 binding energies of H, O and small molecules on Ru, Rh and Ir, derived from measurements, the mean absolute error was 0.33 eV (29% of the mean size) in rev-vdW-DF2, 0.49 (43%) in r²SCAN+rVV10, 0.33 (29%) in optB88-vdW and 0.29 (25%) in RPBE. In rev-vdW-DF2, all of them were too strong. RPBE's error is mostly that of NH₃ and two alkanes, which it binds too weakly or not at all. In rev-vdW-DF2, 7 differences between them of over 0.2 eV (0.61 on average) were 25% off, and 100% had the right sign. So rev-vdW-DF2 missed our pass mark (0.2 eV and 25%, with differences under 50% off and 85% right in sign). Trends between faces are barely tested. No measured case had a halogen, a precursor or a large ligand, or was on Mo or a compound.", "That check is of clean faces. Among spectators only two values were checked, water's binding among O on Ru and CO's barrier to burning among O on Rh (with 0.44 of a layer, against the measured 0.5), and the mean absolute error was 0.18 eV (20% of the mean size) in rev-vdW-DF2, 0.33 (37%) in r²SCAN+rVV10, 0.18 (21%) in optB88-vdW and 0.27 (30%) in RPBE. These are too few for a pass.", "A lower arrangement may exist. A fragment that is no step's reactant has seldom had such a start.", "Of 161 random states and tops on covered faces, a search twice as long from another seed found one lower by over 0.1 eV for 29 (18%), by 1.12 eV at most, and only a higher one for 25. It found one for 1 of the 2 that had none.", "In 14 random cases with no spin in the narrower cells, VASP's r²SCAN+rVV10 gave the saddles' heights over their two ends within 0.008 eV of this program's on average (1.0% of their mean size), and 0.04 eV at worst."], "search": "The learned potential PET-MAD relaxed 128 starts, and then 64 changes to the lowest. Some were set aside, as it bonded to a spectator (28 starts); two spectators came within bonding distance (1 start). Another learned potential relaxed the lowest again. DFT relaxed 5 of the proposed structures.", "reaction": "H2O(g) → H2O*", "its_energy_eV": {"covered": {"r²SCAN+rVV10": -1.07, "optB88-vdW": -1.03, "RPBE": -0.37, "signs": "agree"}, "clean": {"rev-vdW-DF2": -0.44, "r²SCAN+rVV10": -0.56, "optB88-vdW": -0.43, "RPBE": -0.06}}, "rise_from_the_clean_face_eV": {"r²SCAN+rVV10": -0.51, "optB88-vdW": -0.6, "RPBE": -0.31, "signs": "agree"}, "in_rev-vdW-DF2": {"bonded": "O to 1 Si", "bonded_on_the_clean_face": "O to 1 Ru", "bonds_to_the_slab_Å": {"O1–Si(s)": [1.89]}, "own_bonds_Å": {"O1–H2": 0.98, "O1–H3": 0.98}, "bader_charge_e": 0.03, "bader_charges_e": {"O1": -1.22, "H2": 0.63, "H3": 0.62}, "work_function_eV": {"the_layer_alone": 5.73, "with_it": 4.79}, "to_the_nearest_spectators_Å": ["O1–O(l) 2.39", "O1–O(l) 2.39", "H2–O(l) 2.76"], "structure_Å": "O1 0.00 0.00 1.72; H2 0.02 0.98 1.81; H3 -0.92 -0.33 1.85; Si(s) 0.61 -0.54 0.02; O(l) 1.68 0.85 0.26; O(l) -0.60 -1.82 0.30; O(l) -2.04 2.66 1.05"}, "notes_on_the_results": {"doubts": ["H2O*, with the layer, moves an atom of the slab by about 1.59 Å, so it doesn't simply lie on the face as that was cut."]}, "run_times": ["a search for a fragment's layers with the learned potential PET-MAD (84 atoms): 2,364 s on 16 vCPUs (AMD EPYC).", "anneals by molecular dynamics, and relaxations with a learned potential, and not DFT (77 atoms): 100 s on one shared H100.", "relaxations with a learned potential, and not DFT, 2 runs (77 to 80 atoms): 2 s each on one shared H100.", "rev-vdW-DF2 relaxation of a slab in our DFT code, 10 runs (77 to 80 atoms): 63 to 244 s each on 16 vCPUs (AMD EPYC, Intel Xeon).", "rev-vdW-DF2 single point on a slab in our DFT code, with a search for lower electronic states, 3 runs (77 to 80 atoms): 18 to 316 s each on 16 vCPUs (AMD EPYC, Intel Xeon).", "a search for a fragment's poses with the learned potential PET-MAD (67 atoms): 131 s on 16 vCPUs (AMD EPYC).", "a search for a fragment's poses among spectators with the learned potential PET-MAD (80 atoms): 687 s on 16 vCPUs (Intel Xeon).", "r²SCAN+rVV10 single point on a slab in our DFT code, with a search for lower electronic states, 2 runs (77 to 80 atoms): 89 to 161 s each on 16 vCPUs (AMD EPYC).", "optB88-vdW single point on a slab in our DFT code, with a search for lower electronic states, 2 runs (77 to 80 atoms): 36 to 42 s each on 16 vCPUs (AMD EPYC).", "RPBE single point on a slab in our DFT code, with a search for lower electronic states, 2 runs (77 to 80 atoms): 24 to 32 s each on 16 vCPUs (AMD EPYC).", "rev-vdW-DF2 force constants of an adsorbate by finite differences in our DFT code (80 atoms): 198 s on 16 vCPUs (AMD EPYC)."]}